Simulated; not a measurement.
{"formula": "Mg3ZnTe4", "space_group": "P-43m", "property": "point defect", "of": {"defect": "Li on Mg's site"}, "method": {"name": "HSE06 supercell at one k-point, with the atoms held where r²SCAN+rVV10 left them after a search in PBEsol, and corrected for its size", "program": "VASP 6.6.1, with our DFT code for the band gap and the permittivities, and pydefect 0.10.1 for the correction", "known_error": "Only two deep acceptors' levels were checked, which were 0.06 and 0.13 eV deeper than measured; it binds localised holes less deeply than our study in r²SCAN, by up to 2 eV in the widest gaps."}, "notes": ["Charges from +3 to −1 were calculated, in a supercell of 48 atoms whose images lie 11.0 Å apart. There, at one k-point, VASP relaxed 14 defect structures with PBEsol, and then, with r²SCAN+rVV10, the best at each charge that the defect held. A relaxation stops, often at its first step in the second functional, once it is predicted to gain under 4 meV more in the first or 8 meV in the second, and that gain is counted. One that runs out of steps may have up to 50 meV left. The size correction (after Kumagai and Oba) uses a static permittivity of 8.0.", "This Li has no valence electron left to give once the defect's charge is −1, so at +1 the further holes are on the host's atoms, some of which may have formed a new bond. Only the nearest neighbours are listed, so longer bonds may be left out.", "The remaining notes are on the crystal's structure and ground state.", "The gap in r²SCAN+rVV10 is typically 20 to 30% too narrow, by our tests.", "With spin–orbit coupling a gap in r²SCAN+rVV10 is usually too narrow, so it needn't be nearer the real one than the gap without."], "caution": "Some of these results are doubtful; see the notes after them.", "values": {"host_band_gap_eV": 2.82, "stable_charges": null, "transition_levels": [{"charges": "+1/-1", "above_valence_band_eV": null, "below_conduction_band_eV": null}]}, "structure": {"cell": {"a": 6.351}, "sites": [["Mg", "3c", 0, 0.5, 0.5], ["Zn", "1a", 0, 0, 0], ["Te", "4e", 0.242, 0.242, 0.242]], "relaxed_in": "r²SCAN+rVV10", "starting_structure": "a calculated one from the Alexandria database"}, "ground_state": {"method": "r²SCAN+rVV10", "program": "our DFT code", "energy_above_hull_meV_per_atom": 15, "magnetic_order": "none"}, "notes_on_the_results": {"notes": ["VASP then ran HSE06 on three of the defect's structures and on the perfect cell, with the atoms held. Those are the states that were stable in r²SCAN or might become so, and the hybrid hasn't tested any other charge. The valence-band top is the perfect cell's highest level, moved by r²SCAN's step from its k-point to the true top, and the gap of 2.8 eV is HSE06's by our DFT code. These values leave out spin–orbit coupling, which narrows the ground state's gap by 0.26 eV.", "As the Fermi level rises through the gap, the defect's charge seems to go from +1 to −1. (+1/−1) isn't settled: at a charge of 0, the study in r²SCAN traps its hole, and the hybrid binds it less than that study does, and by under 0.6 eV if at all, on a structure from that study. Whatever that state's energy, the charges +1 and −1 cross 0.23 eV above the valence-band top and 2.59 eV below the conduction-band bottom, so the acceptor level is at least that deep. The charge of +1 may not be stable at all, since the state at a charge of 0 may lie lower.", "Counting from the valence-band top, the study from r²SCAN+rVV10's energies, in the same gap, has (0/−1) at 0.56 eV.", "At a charge of −1, it has 4 Te at 2.71 Å, where Mg had 4 Te at 2.78 Å. At a charge of +1, it has 4 Te at 2.60 to 2.80 Å, where Mg had 4 Te at 2.78 Å, and lies 0.5 Å off the site, and 2 Te atoms have moved 0.9 Å off their sites.", "The study in r²SCAN traps a hole 0.56 eV from the valence-band top, at a charge of 0. Methods can differ by half an eV or more on such a carrier, even on one structure.", "These further numbers aren't settled. A state at a charge of 0 isn't counted, since a carrier is bound less than in the study in r²SCAN. If it is counted, then by HSE06's own states, at +1, 0 and −1, the metastable (0/−1) lies 0.23 eV above the valence-band top.", "No starting structure put a second hole into the first one's distortion, so a state with two may lie lower than any here, which would deepen its level or add one.", "HSE06 often makes so wide a gap too narrow, by a few tenths of an eV or, in the widest, by over 2 eV, so levels may lie further from one edge or both than is given, and one just inside the true gap may be missed."]}, "run_times": {"this_property": ["Our DFT code, r²SCAN single point, 2 runs (8 atoms): 4 s (32 k-points) and 30 s (256 k-points) on 4 vCPUs (Intel Xeon).", "Our DFT code, r²SCAN single point with band energies, 3 runs (8 atoms): from 7 s (32 k-points, bands at 4 k-points) to 11 s (32 k-points, bands at 19 k-points) on 4 vCPUs (Intel Xeon), summing to 25 s.", "Our DFT code, HSE06 single point (8 atoms, 32 k-points): 23 s on 16 vCPUs (Intel Xeon).", "Our DFT code, r²SCAN DFPT Γ-point phonons, permittivity and Born charges with their ground state (8 atoms, 54 k-points, 96-point k-mesh for the field's response in a reduced basis): 14 min on 4 vCPUs (Intel Xeon).", "pydefect, finite-size charge corrections, 20 runs: 2 to 5 s each on 4 vCPUs (Intel Xeon), summing to 48 s.", "Its runs, timed or not, include those on the perfect crystal, and the semilocal search for the defect's structures."]}}